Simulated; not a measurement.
{"series": "Permittivity and gap: rock-salt MgO with 2 Ti for Mg in 16 formula units, made neutral, in the lowest arrangement found, stress-free", "what_changes": "what makes it neutral", "about": "These values are gathered from the members' own records, and the series may have further members that aren't given here. A pair of members is compared in the methods that have both. The methods disagree on it if two put it in opposite orders, each by more than any stated margin, and it's otherwise too close to tell if one is within that margin. Signs are counted likewise. A percentage is null where the mean size is within the margin. Agreement between methods doesn't show that they're right.", "quantities": [{"quantity": "1000 over the mean static permittivity", "methods_and_checks": ["DFT in VASP at 0 K, in small ordered cells, from structures that the learned potential PET-MAD proposed. Each functional has its own relaxations. Of the checks against measurements that bear on such cells, r²SCAN+rVV10 passed 2 and missed 1, as the members' records say. It missed the check of changes with doping and alloying. A doped cell is one arrangement in one shape of cell, either of which can decide the sign of a change. Measured films of about Mg₁₃Be₃O₁₆ have a permittivity of 18 (Lee and others), nearly twice MgO's, which this method misses: r²SCAN+rVV10 gives about 9.6, against MgO's 9.5."], "members": [{"member": "2 Mg vacancies", "r²SCAN+rVV10": 66.5, "PBEsol": 60.5, "LDA": 66.7}, {"member": "4 Li for Mg", "note": "As the cell repeats, its added Ti and Li atoms form endless sheets of sites under 4 Å apart.", "r²SCAN+rVV10": 69.2, "PBEsol": 63.6, "LDA": 69.0}], "agreement": {"margin": 0.6, "all methods": {"on_each_member's_sign": {"agree": 2, "disagree": 0}, "on_each_pair's_order": {"agree": 1, "disagree": 0}}, "PBEsol against r²SCAN+rVV10": {"on_each_member's_sign": {"agree": 2, "disagree": 0}, "on_each_pair's_order": {"agree": 1, "disagree": 0}, "mean_difference": -5.8, "mean_absolute_difference_as_percent_of_the_mean_size": 8.5, "mean_absolute_difference_in_changes_between_members_as_percent_of_their_mean_size": 14.8}, "LDA against r²SCAN+rVV10": {"on_each_member's_sign": {"agree": 2, "disagree": 0}, "on_each_pair's_order": {"agree": 1, "disagree": 0}, "mean_difference": 0.0, "mean_absolute_difference_as_percent_of_the_mean_size": 0.3, "mean_absolute_difference_in_changes_between_members_as_percent_of_their_mean_size": 14.8}}}, {"quantity": "the permittivity between fields of ±1 MV/cm along the most polarisable axis", "methods_and_checks": ["DFT in VASP at 0 K, in small ordered cells, from structures that the learned potential PET-MAD proposed. Each functional has its own relaxations. For such cells it has no check against measurements. A doped cell is one arrangement in one shape of cell, either of which can decide the sign of a change."], "members": [{"member": "2 Mg vacancies", "r²SCAN+rVV10": 17.9, "PBEsol": 19.8, "LDA": 17.7}, {"member": "4 Li for Mg", "note": "As the cell repeats, its added Ti and Li atoms form endless sheets of sites under 4 Å apart.", "r²SCAN+rVV10": 15.1, "PBEsol": 16.5, "LDA": 15.3}], "agreement": {"margin": 0.5, "all methods": {"on_each_member's_sign": {"agree": 2, "disagree": 0}, "on_each_pair's_order": {"agree": 1, "disagree": 0}}, "PBEsol against r²SCAN+rVV10": {"on_each_member's_sign": {"agree": 2, "disagree": 0}, "on_each_pair's_order": {"agree": 1, "disagree": 0}, "mean_difference": 1.65, "mean_absolute_difference_as_percent_of_the_mean_size": 10.0, "mean_absolute_difference_in_changes_between_members_as_percent_of_their_mean_size": 17.9}, "LDA against r²SCAN+rVV10": {"on_each_member's_sign": {"agree": 2, "disagree": 0}, "on_each_pair's_order": {"agree": 1, "disagree": 0}, "mean_difference": 0.0, "mean_absolute_difference_as_percent_of_the_mean_size": 1.2, "mean_absolute_difference_in_changes_between_members_as_percent_of_their_mean_size": 14.3}}}, {"quantity": "the gap, in eV", "methods_and_checks": ["DFT in VASP at 0 K, in small ordered cells, from structures that the learned potential PET-MAD proposed. Each functional has its own relaxations, but for the hybrids and any G₀W₀, which are on the r²SCAN+rVV10 structures. Of the checks against measurements that bear on such cells, HSE06 passed 1 and missed none, as the members' records say. A doped cell is one arrangement in one shape of cell, either of which can decide the sign of a change."], "members": [{"member": "2 Mg vacancies", "r²SCAN+rVV10": 3.26, "PBEsol": 2.88, "LDA": 2.85, "HSE06": 4.61, "dielectric-dependent hybrid": 5.59}, {"member": "4 Li for Mg", "note": "As the cell repeats, its added Ti and Li atoms form endless sheets of sites under 4 Å apart.", "r²SCAN+rVV10": 3.62, "PBEsol": 3.26, "LDA": 3.25, "HSE06": 4.94, "dielectric-dependent hybrid": 5.91}], "agreement": {"margin": 0.02, "all methods": {"on_each_member's_sign": {"agree": 2, "disagree": 0}, "on_each_pair's_order": {"agree": 1, "disagree": 0}}, "PBEsol against r²SCAN+rVV10": {"on_each_member's_sign": {"agree": 2, "disagree": 0}, "on_each_pair's_order": {"agree": 1, "disagree": 0}, "mean_difference": -0.37, "mean_absolute_difference_as_percent_of_the_mean_size": 10.8, "mean_absolute_difference_in_changes_between_members_as_percent_of_their_mean_size": 5.6}, "LDA against r²SCAN+rVV10": {"on_each_member's_sign": {"agree": 2, "disagree": 0}, "on_each_pair's_order": {"agree": 1, "disagree": 0}, "mean_difference": -0.39, "mean_absolute_difference_as_percent_of_the_mean_size": 11.3, "mean_absolute_difference_in_changes_between_members_as_percent_of_their_mean_size": 11.1}, "HSE06 against r²SCAN+rVV10": {"on_each_member's_sign": {"agree": 2, "disagree": 0}, "on_each_pair's_order": {"agree": 1, "disagree": 0}, "mean_difference": 1.34, "mean_absolute_difference_as_percent_of_the_mean_size": 38.8, "mean_absolute_difference_in_changes_between_members_as_percent_of_their_mean_size": 8.3}, "dielectric-dependent hybrid against r²SCAN+rVV10": {"on_each_member's_sign": {"agree": 2, "disagree": 0}, "on_each_pair's_order": {"agree": 1, "disagree": 0}, "mean_difference": 2.31, "mean_absolute_difference_as_percent_of_the_mean_size": 67.2, "mean_absolute_difference_in_changes_between_members_as_percent_of_their_mean_size": 11.1}}}]}